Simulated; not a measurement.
{"formula": "Ir2GeSi", "space_group": "P2_1/c", "property": "Bader charges", "method": {"name": "r²SCAN, with Bader's analysis of the density", "program": "our DFT code", "known_error": "In our tests on over 100 crystals, our DFT code's and VASP's mean charges of an element differed by 0.01 e in the median, and by about 0.3 e at most, in perchlorates, where our DFT code's match a calculation with all the electrons."}, "notes": ["Sites are numbered by element in the order of the structure's list, and are given only where an element's atoms differ by 0.05 e or more.", "A Bader charge is not an oxidation state: in a salt it's usually smaller, and in an alloy it also counts how the atoms share the space.", "Our own script averages the atoms' charges, and gives any maximum of the density on a bond between two like atoms of a non-metal or metalloid to those atoms.", "Electrons between the atoms, as in an electride, count as an atom's unless the density has a maximum there.", "The values leave out spin–orbit coupling."], "values": {"mean_charges_e": {"Ir": -1.01, "Ge": 0.58, "Si": 1.44}, "charges_of_unlike_sites_e": {"Ir1": -1.15, "Ir2": -0.87}, "mean_basin_volumes_Å3": {"Ir": 19.0, "Ge": 13.0, "Si": 8.5}}, "structure": {"cell": {"a": 6.81, "b": 6.272, "c": 5.562, "beta": 90.42}, "sites": [["Ir", "4e", 0.1043, 0.2061, 0.0049], ["Ir", "4e", 0.348, 0.7049, 0.5029], ["Ge", "4e", 0.3763, 0.0846, 0.3117], ["Si", "4e", 0.1227, 0.5573, 0.1859]], "relaxed_in": "r²SCAN", "starting_structure": "a calculated one from the Alexandria database"}, "ground_state": {"method": "r²SCAN", "program": "our DFT code", "energy_above_hull_meV_per_atom": 0, "magnetic_order": "none"}, "run_times": {"this_property": ["Our DFT code, r²SCAN single point with Bader charges (16 atoms, 420 k-points): 21 s on 16 vCPUs (AMD EPYC)."]}}